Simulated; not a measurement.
{"formula": "Rb2K2SI2", "space_group": "I4/mmm", "property": "effective masses", "method": {"name": "r²SCAN+rVV10 without spin–orbit coupling or phonons, as the bare bands' conductivity masses, averaged over each edge's carriers at 300 K", "program": "The DFT code and BoltzTraP2 26.3.1", "known_error": "In our tests against HSE06 with spin–orbit coupling, r²SCAN's mean masses were 8% off for the electrons of 12 semiconductors and 13% off for the holes of nine, which were mostly too light."}, "notes": ["A carrier's mass is the harmonic mean over directions.", "The distance to the next band is the least at one k-point, among the states within 0.1 eV of the edge.", "Spin–orbit coupling on its heavy atoms can change the masses markedly.", "Spin–orbit coupling splits a degenerate valence top, and can make the holes' density-of-states mass lighter.", "Values are capped at 50 mₑ. A heavier mass is only rough, and the interpolation's noise can make it far too light.", "The remaining notes are on the crystal's structure and ground state.", "The gap in r²SCAN+rVV10 is typically 20 to 30% too narrow, by our tests."], "values": {"electron_mass_mₑ": 0.4, "electron_masses_by_direction_mₑ": {"in the ab plane": 0.39, "along c": 0.44}, "electron_density_of_states_mass_mₑ": 0.39, "effective_density_of_conduction_states_at_300_K_per_cm3": 6.2e+18, "conduction_bottom_at": "Γ", "distance_to_the_next_conduction_band_eV": 1.29, "hole_mass_mₑ": 1.6, "hole_masses_by_direction_mₑ": {"in the ab plane": 1.1, "along c": "over 50"}, "hole_density_of_states_mass_mₑ": 4.8, "effective_density_of_valence_states_at_300_K_per_cm3": 2.7e+20, "valence_top_at": "Γ", "distance_to_the_next_valence_band_eV": 0.0}, "structure": {"cell": {"a": 5.845, "c": 18.676}, "sites": [["Rb", "4e", 0, 0, 0.1668], ["K", "4c", 0, 0.5, 0], ["S", "2a", 0, 0, 0], ["I", "4e", 0, 0, 0.3623]], "relaxed_in": "r²SCAN+rVV10", "starting_structure": "a calculated one from the Alexandria database"}, "ground_state": {"method": "r²SCAN+rVV10", "program": "dft", "energy_above_hull_meV_per_atom": 78, "magnetic_order": "none"}, "notes_on_the_results": {"notes": ["Holes, whose edge lies at Γ: 1.08 mₑ in the ab plane and 80 along c, with a harmonic mean of 1.61. Their density-of-states mass, with all bands and valleys, is 4.84 mₑ. Two bands meet at the edge, to within 5 meV."]}, "run_times": {"this_property": ["r²SCAN+rVV10 single point with band energies, 2 runs (7 atoms, 32 k-points): 11 s (bands at 20 k-points) and 11 s (bands at 1 k-point) on 4 vCPUs (Intel Xeon).", "r²SCAN+rVV10 single point with band energies, 5 runs (7 atoms, 32 k-points): from 11 s (bands at 103 k-points) to 14 s (bands at 320 k-points) on 16 vCPUs, summing to 62 s.", "BoltzTraP2, band interpolation and Boltzmann transport (7 atoms, 4 bands, 539 irreducible k-points): 11 s on 4 vCPUs (AMD EPYC).", "Together these used 19 vCPU-minutes."]}}